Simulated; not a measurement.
{"formula": "Sc5MgGa3", "space_group": "P6_3/mcm", "property": "magnetic ground state among collinear orders", "method": {"name": "r²SCAN", "program": "dft", "known_error": "On metals with no moment on V to Ni or in an f shell in our tests, it told rightly whether a magnet has a net moment or is an antiferromagnet in 4 of 7, gave moments to 7 of 18 that have no magnetic order, and made weak magnets' moments several times too large. Its competing phases and elements may have used any of our builds. Put on one zero, their energies agreed within 0.13 meV per atom in nine of ten, but about one magnetic run in fifty ended in another state."}, "notes": ["The moments are spins alone, and a site's is that within a sphere whose radius is about 0.4 of its atom's shortest bond.", "A label such as Sc1 counts that element's sites, in the structure's order."], "caution": "Some of these results are doubtful; see the notes after them.", "structure": {"cell": {"a": 8.32, "c": 6.015}, "sites": [["Sc", "4d", "1/3", "2/3", 0], ["Sc", "6g", 0.3177, 0, 0.25], ["Mg", "2b", 0, 0, 0], ["Ga", "6g", 0.6516, 0, 0.25]], "relaxed_in": "r²SCAN", "starting_structure": "a calculated one from the Open Quantum Materials Database"}, "values": {"magnetic_order": "antiferromagnetic", "kind_of_order_is_decided_in_this_method": false, "net_moment_μB_per_formula_unit": 0.0, "site_moments_μB": {"Sc1": [0.35, -0.35], "Sc2": [0.17, -0.17, 0.0], "Ga": [0.04, -0.04, 0.0]}, "list_of_orders": [{"order": "the ground state's order (spins opposed in none of the Sc1–Sc1 pairs at 3.01 Å, all of the Sc2–Sc2 pairs at 4.56 Å and 1/3 of the Sc1–Sc1 pairs at 4.80 Å)", "energy_meV_per_magnetic_atom": -0.3}, {"order": "parallel spins (0.3 μB on only 2/5 of the Sc)", "energy_meV_per_magnetic_atom": 0}, {"order": "spins opposed in half of the Sc1–Sc1 pairs at 3.01 Å and none at 4.80 Å (0.3 μB on only 2/5 of the Sc)", "energy_meV_per_magnetic_atom": 5.5}]}, "ground_state": {"method": "r²SCAN", "program": "dft", "energy_above_hull_meV_per_atom": 7}, "notes_on_the_results": {"notes": ["By their coarse meshes of k-points, the list's energies can be several meV off.", "The magnetic order is undecided, since the lowest states are too close to rank with confidence. One of them has a net moment of 1.4 μB per formula unit, and the values are for another. Spins are parallel out to 3.01 Å, and opposed in 1/3 of the Sc1–Sc1 pairs at 4.80 Å and in 1/3 at 5.67 Å. That leaves out the Sc atoms with smaller moments. The spins form (100) layers 2.4 to 4.8 Å apart, two up and two down. DFT often gives a metal weak moments that the real one lacks, so this one's may not be real.", "This is the lowest state found from 14 collinear starts. The list's distances and energies, per magnetic atom, are from rougher runs with fewer k-points, on the structure relaxed from parallel spins. With the two compared states relaxed and with the full k-points, this state lies 1.2 meV per magnetic atom below parallel spins. The list leaves out further states, from +10.0 up. The atoms that count as magnetic here are 2/5 of the Sc.", "In its magnetic order, a distortion strains the crystal by up to 0.3% and shifts atoms by up to 0.02 Å, which is averaged out in the structure that is given."]}}